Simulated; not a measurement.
{"formula": "La2Ti2O7", "space_group": "P2_1", "property": "the electronic and static permittivities, Born charges and optical vibrations at Γ", "method": {"name": "the dielectric response, starting from the crystal as relaxed in revPBE+D3", "program": "our DFT code", "run_in": "revPBE+D3", "as_run": ["Our DFT code calculated the response to a field and the vibrations at Γ by perturbation theory in revPBE+D3, for the relaxed crystal. The k-mesh may be coarse for the vibrations. It wasn't refined further, since a small error in their forces would change the static permittivity by under 4%."], "by_quantity": ["birefringence: revPBE+D3, of the electrons alone, at long wavelengths; in size", "refractive index: revPBE+D3, of the electrons alone, at long wavelengths"], "in_general": "Perturbation theory gives the electronic permittivity and, except in most magnets, the Born charges. Where it can't take the ground state's functional, another stands in. Harmonic vibrations give the ions' part. Against measurements, r²SCAN's electronic permittivity was typically 5% off (HSE06's 2%), at worst 31% high or 66% low, and the top frequency 3%. Across 120 crystals, r²SCAN's static permittivity was typically 4% off below 20, and 21% above. Our DFT code gives the electrons' response and force constants. A repeat uses VASP. Our own scripts take slopes where runs give only forces or Berry phases, impose symmetry and sum rules, find the modes, and apply Gonze and Lee's formulas."}, "notes": ["Our DFT code calculated the response to a field and the vibrations at Γ by perturbation theory in revPBE+D3, for the relaxed crystal. The k-mesh may be coarse for the vibrations. It wasn't refined further, since a small error in their forces would change the static permittivity by under 4%."], "values": {"electronic_permittivity": 5.6, "static_permittivity": 58.9, "refractive_index": 2.367, "birefringence": 0.129, "lowest_optical_vibration_at_Γ_in_cm⁻¹": 45, "highest_vibration_at_Γ_without_the_longitudinal_shift_in_cm⁻¹": 780, "highest_vibration_at_Γ_with_the_longitudinal_shift_in_cm⁻¹": 808}, "structure": {"cell": {"a": 7.772, "b": 5.557, "c": 13.069, "beta": 98.59}, "sites": [["La", "2a", 0.1471, 0, 0.0815], ["La", "2a", 0.2271, 0.5918, 0.404], ["La", "2a", 0.2795, 0.098, 0.6159], ["La", "2a", 0.3503, 0.5506, 0.8876], ["Ti", "2a", 0.032, 0.5851, 0.62], ["Ti", "2a", 0.0769, 0.056, 0.8227], ["Ti", "2a", 0.4168, 0.5516, 0.1737], ["Ti", "2a", 0.4723, 0.0865, 0.3783], ["O", "2a", 0.0357, 0.3292, 0.5188], ["O", "2a", 0.0277, 0.899, 0.6853], ["O", "2a", 0.084, 0.7934, 0.9079], ["O", "2a", 0.1086, 0.3902, 0.7284], ["O", "2a", 0.1244, 0.2763, 0.931], ["O", "2a", 0.174, 0.6392, 0.1956], ["O", "2a", 0.2227, 0.0471, 0.3901], ["O", "2a", 0.2733, 0.6663, 0.593], ["O", "2a", 0.3275, 0.0131, 0.8084], ["O", "2a", 0.3807, 0.2771, 0.1041], ["O", "2a", 0.4047, 0.7654, 0.0597], ["O", "2a", 0.4364, 0.4033, 0.3162], ["O", "2a", 0.4742, 0.3289, 0.5205], ["O", "2a", 0.4936, 0.895, 0.2688]], "relaxed_in": "revPBE+D3", "starting_structure": "a measured one from the Crystallography Open Database"}, "notes_on_the_results": {"notes": ["Electronic permittivity ε∞, with the ions held: 5.72 along b, and from 5.24 to 5.85 in the plane of a and c, with a mean of 5.60. Well below the gap and above the vibrations, the mean gives a refractive index of 2.367, and the birefringence is 0.129.", "Born charges in e, as means over directions, with their range over an element's sites: La +4.13 to +4.56, Ti +5.48 to +5.65, O −3.06 to −2.57.", "Static permittivity, with the ions free and the cell held: 47.9 along b, and from 34.8 to 94.1 in the plane of a and c, with a mean of 58.9. Of the 53.3 that the ions add to the mean, 6.75 comes from the vibration at 182 cm⁻¹ (kinetic energy 56% O, 30% Ti and 15% La), 6.03 from that at 112 cm⁻¹ (46% Ti and 46% La) and 5.70 from that at 73 cm⁻¹ (54% La, 33% Ti and 12% O). The lowest vibration that adds 0.1 or more is at 45 cm⁻¹ (70% La, 16% O and 14% Ti), and adds 2.45. The polar vibrations' mean frequency, weighted by what each adds and taken over inverse squares, is 96 cm⁻¹.", "Optical vibrations at Γ, without the longitudinal shift, run from 45 to 780 cm⁻¹, and number 129. The lowest one's kinetic energy is 70% La, 16% O and 14% Ti, and the highest one's 87% O and 13% Ti. With the field that a long polar wave brings, the highest frequency in any direction is 808 cm⁻¹, and that vibration's kinetic energy is 80% O and 19% Ti."]}, "run_times": {"this_calculation": ["Our DFT code, revPBE+D3 DFPT Γ-point phonons, permittivity and Born charges with their ground state (44 atoms, 32 k-points, further k-points of its own for the field's response): 5.4 min on 16 vCPUs (Intel Xeon)."]}}